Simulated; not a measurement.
{"fragment": "H2", "formula": "H2", "covered_by": "NH*, 8 in the cell, or 7.9 a nm²", "face": "Rh(111)", "about": "Part of a network of reactions for the thermal atomic layer deposition of Rh on itself. The slab was cut from the crystal at rev-vdW-DF2's lattice (a = 3.811 Å), and is 6.6 Å thick, with its lowest 50% of atoms held. In rev-vdW-DF2's tests of this slab with Cl, CO and an adatom, a finer k-mesh than the energies' moved an energy of adsorption by up to 0.01 eV (0.6%), a wider cell (where the site was the same) by 0.04 eV (2.1%), and more held layers by 0.06 eV (3.0%), where the percentages are of those energies' mean size. The clean slab has no moment in rev-vdW-DF2, but r²SCAN+rVV10 has a magnetic state that is 3 meV an atom lower, which isn't used.", "method": "Plane-wave PAW DFT in our DFT code. rev-vdW-DF2 made the structures and vibrations, from starts that learned potentials proposed, and r²SCAN+rVV10, optB88-vdW and RPBE are single points on those structures. optB88-vdW is close kin to rev-vdW-DF2, so their agreement shows little. RPBE has no dispersion, so it binds large fragments too weakly, to the slab and to each other. A star marks what is adsorbed. Energies are electronic, with no zero-point energy unless they say so. PET-MAD ran with D3 dispersion. The slab is Rh64, with its lowest 32 atoms held, in a cell of 1.01 nm² by 25 Å, with a dipole correction. Its k-mesh is 2×2 shifted for structures and 3×3 shifted for energies, which are extrapolated from a Gaussian smearing of 0.2 eV. Each energy had a search for lower electronic states. rev-vdW-DF2's also tested for a magnet, and the other methods have spin only where it found one. In a bond or a structure the slab's atoms are marked (s) and the layer's (l), and z is from the slab's highest atom under the layer alone. Atoms count as bonded within 1.22 times the sum of their covalent radii plus 0.1 Å, and hollows of different stacking aren't told apart. Wavenumbers are with the slab held still, so by the reduced mass the stretch of a bond to one of its atoms is too low, by up to about half where that atom is much the lighter. The layer is held still too, so the stretch of a heavy atom's bond to one of its light atoms can be several times too low. The layer's copies are spectators, and whatever the equation names is added to them. Every structure has that same count, which stay whole on the slab but are arranged anew, and its energy is taken against the layer alone, as its own search arranged it, which needn't be the lowest way. What is added can squeeze the spectators into the rest of a small cell, which can cost more than on a wide face at this coverage. Only a metal atom that is added, bare or in a complex, may bond to spectators, and not if one of its ligands is their like. Any other bond to one counts as another species, and so as another step. Whether such a layer would form, or last at a process's temperature, isn't tested here.", "the_layer_alone_in_rev-vdW-DF2": {"copies_by_their_bonds": {"N to 3 Rh": 8}}, "known_errors": ["Against 9 binding energies of H, O and small molecules on Ru, Rh and Ir, derived from measurements, the mean absolute error was 0.33 eV (29% of the mean size) in rev-vdW-DF2, 0.49 (43%) in r²SCAN+rVV10, 0.33 (29%) in optB88-vdW and 0.29 (25%) in RPBE. In rev-vdW-DF2, all of them were too strong. RPBE's error is mostly that of NH₃ and two alkanes, which it binds too weakly or not at all. In rev-vdW-DF2, 7 differences between them of over 0.2 eV (0.61 on average) were 25% off, and 100% had the right sign. So rev-vdW-DF2 missed our pass mark (0.2 eV and 25%, with differences under 50% off and 85% right in sign). Trends between faces are barely tested. No measured case had a halogen, a precursor or a large ligand, or was on Mo or a compound.", "That check is of clean faces. Among spectators only two values were checked, water's binding among O on Ru and CO's barrier to burning among O on Rh (with 0.44 of a layer, against the measured 0.5), and the mean absolute error was 0.18 eV (20% of the mean size) in rev-vdW-DF2, 0.33 (37%) in r²SCAN+rVV10, 0.18 (21%) in optB88-vdW and 0.27 (30%) in RPBE. These are too few for a pass.", "A lower arrangement may exist. A fragment that is no step's reactant has seldom had such a start.", "Of 161 random states and tops on covered faces, a search twice as long from another seed found one lower by over 0.1 eV for 29 (18%), by 1.12 eV at most, and only a higher one for 25. It found one for 1 of the 2 that had none.", "In 14 random cases with no spin in the narrower cells, VASP's r²SCAN+rVV10 gave the saddles' heights over their two ends within 0.008 eV of this program's on average (1.0% of their mean size), and 0.04 eV at worst."], "search": "The learned potential PET-MAD relaxed 56 starts, and then 32 changes to the lowest. The starts brought the free molecule down onto the layer or into a hole in it, or took its poses from the clean face, so a lower form may lie behind a barrier. Another learned potential relaxed the lowest again. DFT relaxed 5 of the proposed structures.", "reaction": "H2(g) → H2*", "its_energy_eV": {"covered": {"rev-vdW-DF2": -0.11, "r²SCAN+rVV10": -0.12, "optB88-vdW": -0.12, "RPBE": 0.02, "range": "0.14 eV, of values near zero (0.01 eV without RPBE)", "signs": "too near zero to tell"}, "clean": {"rev-vdW-DF2": -0.47, "r²SCAN+rVV10": -0.65, "optB88-vdW": -0.39, "RPBE": -0.22}}, "rise_from_the_clean_face_eV": {"rev-vdW-DF2": 0.36, "r²SCAN+rVV10": 0.53, "optB88-vdW": 0.27, "RPBE": 0.24, "range": "0.29 eV, 83% of their mean size (0.26 eV without RPBE)", "signs": "agree"}, "entrance": {"about": "A rough estimate of what it costs to get through the layer. PET-MAD pressed the molecule through the layer onto the slab and lifted it off in several ways, and DFT relaxed only the highest point of the lowest one or two, with the height of its centre held and springs that keep its bonds from stretching far, which can raise it. A point whose layer then moved by over 0.8 Å is passed over, so the easiest way in may be lower. It lay 2.0 Å from the slab. That is no saddle, it includes any rearranging of the layer, and the factor has no entropy.", "above_the_free_molecule_eV": {"rev-vdW-DF2": 0.27, "r²SCAN+rVV10": 0.15, "optB88-vdW": 0.3, "RPBE": 0.63, "range": "0.48 eV, 142% of their mean size (0.15 eV without RPBE)", "signs": "agree"}, "°C": [200, 300, 400], "log10_Boltzmann_factor": {"rev-vdW-DF2": [-2.8, -2.3, -2.0], "r²SCAN+rVV10": [-1.6, -1.3, -1.1], "optB88-vdW": [-3.2, -2.6, -2.2], "RPBE": [-6.7, -5.5, -4.7], "range": [5.1, 4.2, 3.6], "range_without_RPBE": [1.6, 1.3, 1.1]}}, "in_rev-vdW-DF2": {"bonded": "it lies clear of the slab", "bonded_on_the_clean_face": "H to 1 Rh (×2)", "bonds_to_the_slab_Å": "none, and the nearest contact is 3.19 Å", "own_bonds_Å": {"H1–H2": 0.76}, "bader_charge_e": -0.02, "bader_charges_e": {"H1": -0.04, "H2": 0.03}, "work_function_eV": {"the_layer_alone": 2.96, "with_it": 3.0}, "wavenumbers_cm-1": "71 182 202 326 382 4190", "to_the_nearest_spectators_Å": ["H2–H(l) 2.37", "H2–H(l) 2.51", "H2–H(l) 2.82"], "structure_Å": "H1 0.00 0.00 3.59; H2 0.00 0.03 2.84; H(l) 0.01 -2.26 2.19; H(l) 0.01 2.45 2.19; H(l) 2.69 0.56 2.19"}, "notes": ["H2* is bound differently on the clean face (H to 1 Rh (×2)), so the two faces' values are of unlike states."], "doubts": ["Some of these results are doubtful; see the notes after them."], "notes_on_the_results": {"doubts": ["On PET-MAD 30 of 40 starts of H2* on the clean face broke up, so it may split as it lands. Its state is only the lowest that stayed whole."]}, "run_times": ["a search for a fragment's layers with the learned potential PET-MAD (104 atoms): 1,187 s on 16 vCPUs (AMD EPYC).", "anneals by molecular dynamics, and relaxations with a learned potential, and not DFT (80 atoms): 91 s on one shared H100.", "relaxations with a learned potential, and not DFT, 2 runs (80 to 82 atoms): 1 s each on one shared H100.", "rev-vdW-DF2 relaxation of a slab in our DFT code, 9 runs (80 to 82 atoms): 41 to 263 s each on 16 vCPUs (AMD EPYC, Intel Xeon).", "rev-vdW-DF2 single point on a slab in our DFT code, with a search for lower electronic states, 6 runs (80 to 82 atoms): 19 to 285 s each on 16 vCPUs (AMD EPYC).", "a search for a fragment's poses with the learned potential PET-MAD (66 atoms): 152 s on 16 vCPUs (AMD EPYC).", "a search for a fragment's poses among spectators with the learned potential PET-MAD (82 atoms): 428 s on 16 vCPUs (AMD EPYC).", "r²SCAN+rVV10 single point on a slab in our DFT code, with a search for lower electronic states, 4 runs (80 to 82 atoms): 98 to 164 s each on 16 vCPUs (AMD EPYC).", "optB88-vdW single point on a slab in our DFT code, with a search for lower electronic states, 4 runs (80 to 82 atoms): 44 to 204 s each on 16 vCPUs (AMD EPYC, Intel Xeon).", "RPBE single point on a slab in our DFT code, with a search for lower electronic states, 4 runs (80 to 82 atoms): 30 to 59 s each on 16 vCPUs (AMD EPYC, Intel Xeon).", "rev-vdW-DF2 force constants of an adsorbate by finite differences in our DFT code (82 atoms): 241 s on 16 vCPUs (Intel Xeon).", "rev-vdW-DF2 relaxation with a molecule's height held in our DFT code, with the learned potential PET-MAD choosing the steps, 2 runs (82 atoms): 64 to 90 s each on 16 vCPUs (AMD EPYC)."]}